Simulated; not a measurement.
{"layers_of": "SiCl", "formula": "SiCl", "series": "Only the coverage changes.", "face": "MnP-type RhSi(011)", "about": "Part of a network of reactions for the thermal atomic layer deposition of RhSi on itself. The slab was cut from the crystal at rev-vdW-DF2's lattice (a = 5.570, b = 3.107, c = 6.393 Å), and is 7.0 Å thick, with its lowest 50% of atoms held and Si outermost. In rev-vdW-DF2 it had the lowest surface energy of 38 endings of 9 low-index faces that aren't polar, each in its smallest cell, at chemical potentials midway between those of the film's equilibria with its two neighbouring solids. In rev-vdW-DF2's tests of this slab with Cl, CO and an adatom, a finer k-mesh than the energies' moved an energy of adsorption by up to 0.02 eV (1.2%), and more held layers by 0.05 eV (3.8%), where the percentages are of those energies' mean size. The film is taken to be this form of the crystal, though it may grow in another, or be amorphous.", "method": "Plane-wave PAW DFT in our DFT code. rev-vdW-DF2 made the structures and vibrations, from starts that learned potentials proposed, and r²SCAN+rVV10, optB88-vdW and RPBE are single points on those structures. optB88-vdW is close kin to rev-vdW-DF2, so their agreement shows little. RPBE has no dispersion, so it binds large fragments too weakly, to the slab and to each other. A star marks what is adsorbed. Energies are electronic, with no zero-point energy unless they say so. PET-MAD ran with D3 dispersion. The slab is Rh48Si48, with its lowest 48 atoms held, in a cell of 1.58 nm² by 25 Å, with a dipole correction. Its k-mesh is 2×2 shifted for structures and 2×2 shifted for energies, which are extrapolated from a Gaussian smearing of 0.2 eV. Each energy had a search for lower electronic states. rev-vdW-DF2's also tested for a magnet, and the other methods have spin only where it found one. Each layer is the lowest that was found with every copy whole and touching the slab, and with no atom of the slab over about 1.8 Å from its site. It has to repeat with the cell, so an order that doesn't fit is missed. Copies may not come within bonding distance, of about 1.25 single bonds, except by metal, Si or B atoms, or as bare P. Nothing here tests a layer against breaking up, or against a compound of the film.", "known_errors": ["Against 9 binding energies of H, O and small molecules on Ru, Rh and Ir, derived from measurements, the mean absolute error was 0.33 eV (29% of the mean size) in rev-vdW-DF2, 0.49 (43%) in r²SCAN+rVV10, 0.33 (29%) in optB88-vdW and 0.29 (25%) in RPBE. In rev-vdW-DF2, all of them were too strong. RPBE's error is mostly that of NH₃ and two alkanes, which it binds too weakly or not at all. In rev-vdW-DF2, 7 differences between them of over 0.2 eV (0.61 on average) were 25% off, and 100% had the right sign. So rev-vdW-DF2 missed our pass mark (0.2 eV and 25%, with differences under 50% off and 85% right in sign). Trends between faces are barely tested. No measured case had a halogen, a precursor or a large ligand, or was on Mo or a compound.", "Against the 7 densest layers seen in vacuum on Ru and Rh, the mean absolute error was 0.10 of a layer (17% of the mean size) in rev-vdW-DF2, 0.14 (23%) in r²SCAN+rVV10, 0.10 (17%) in optB88-vdW and 0.08 (14%) in RPBE. Ours end where one more molecule binds by under 30 kT, partly at assumed temperatures, and Cl's and Br's were 56% and 31% too dense in rev-vdW-DF2, though slow sticking may limit the measured ones. Against 2 measured falls of binding with coverage on Ru, the mean absolute error was 0.18 eV (41% of the mean size) in rev-vdW-DF2, 0.15 (34%) in r²SCAN+rVV10, 0.18 (40%) in optB88-vdW and 0.07 (16%) in RPBE. So rev-vdW-DF2 met our pass mark (20% in the layers, and 0.2 eV and 50% in the falls). No measured case was of a large ligand, or on Mo or a compound.", "For 42 random fragments and faces, a search twice as long from another seed differed by 0.010 eV a copy on average over 216 counts (4% of their mean change with coverage), and 0.24 at worst, where no atom of the slab had moved by over 0.8 Å. Where one had, it was 0.037 eV a copy on average over 69 counts (11% of their mean change with coverage), and 0.23 at worst.", "In 54 random cases with no spin in the narrower cells, VASP's r²SCAN+rVV10 gave the changes in a copy's mean energy with coverage within 0.011 eV of this program's on average (2.4% of their mean size), and 0.05 eV at worst."], "search": "At each count the learned potential PET-MAD began 64 to 128 relaxations, of ordered and random arrangements and of changes to the lowest. Another learned potential also ranked the lowest, with short anneals. DFT relaxed up to 5 of each count, and a lower one may exist.", "reaction": "SiH4(g) + HCl(g) → SiCl* + 2.5 H2(g)", "how_to_read": "A further copy's energy is the mean for those added since the row before. Structures have z from the clean slab's highest atom. Only the last listed copy vibrates, with everything else still, and it needn't be a typical one.", "clean_face_in_rev-vdW-DF2": {"sides_Å": [[13.22, 0.0], [-5.57, 11.98]], "repeats_of_its_smallest_cell": 4, "work_function_eV": 4.84, "highest_atoms_Å": "Si 11.71 0.80 -1.38; Si 7.02 3.80 -1.38; Si -2.37 9.79 -1.38; Si 2.32 6.80 -1.38; Si 4.75 9.46 -1.38; Si 5.62 0.48 -1.38; Si 9.45 6.47 -1.38; Si 0.93 3.47 -1.38; Rh 2.45 9.17 -0.78; Rh 3.32 0.18 -0.78; Rh 7.15 6.17 -0.78; Rh -1.38 3.18 -0.78; Rh 7.72 1.59 -0.78; Rh 3.02 4.59 -0.78; Rh 6.85 10.58 -0.78; Rh -1.67 7.58 -0.78; Rh 4.15 11.64 -0.54; Rh 5.02 2.65 -0.54; Rh 8.85 8.64 -0.54; Rh 0.33 5.65 -0.54; Rh 4.55 7.17 -0.54; Rh -0.15 10.17 -0.54; Rh 9.24 4.18 -0.54; Rh 0.72 1.18 -0.54; Si 9.94 1.96 0.00; Si 5.25 4.96 0.00; Si -4.14 10.95 0.00; Si 0.55 7.96 0.00; Si 1.85 11.34 0.00; Si 2.72 2.35 0.00; Si 6.54 8.35 0.00; Si -1.97 5.35 0.00"}, "layers": [{"copies": 1, "per_nm²": 0.6, "each_further_copy_eV": {"rev-vdW-DF2": -1.59, "r²SCAN+rVV10": -1.57, "optB88-vdW": -1.52, "RPBE": -1.18, "range": "0.41 eV, 28% of their mean size (0.07 eV without RPBE)", "signs": "agree"}, "in_rev-vdW-DF2": {"copies_by_their_bonds": {"Si to 3 Rh and 2 Si": 1}, "bonds_to_the_slab_Å": {"Si–Rh": "2.41 to 2.58", "Si–Si": "2.52 to 2.58"}, "mean_bader_charge_e": 0.3, "work_function_eV": 4.94, "largest_move_of_a_slab_atom_Å": 0.23, "the_last_copy's_wavenumbers_cm-1": "55 59 167 187 204 525", "structure_Å": "Si 6.27 12.46 0.92; Cl 6.26 12.36 3.01"}}, {"copies": 4, "per_nm²": 2.5, "each_further_copy_eV": {"rev-vdW-DF2": -1.98, "r²SCAN+rVV10": -2.01, "optB88-vdW": -1.91, "RPBE": -1.41, "range": "0.60 eV, 33% of their mean size (0.10 eV without RPBE)", "signs": "agree"}, "mean_of_all_copies_eV": {"rev-vdW-DF2": -1.88, "r²SCAN+rVV10": -1.9, "optB88-vdW": -1.81, "RPBE": -1.35}, "in_rev-vdW-DF2": {"copies_by_their_bonds": {"Si to 2 Rh and 1 Si": 4}, "bonds_to_the_slab_Å": {"Si–Rh": "2.36 to 2.41", "Si–Si": "2.61 to 2.84"}, "to_the_nearest_other_copy_Å": "2.38", "contacts_of_bonding_length_between_copies": {"Si–Si": 2}, "mean_bader_charge_e": 0.32, "work_function_eV": 5.11, "largest_move_of_a_slab_atom_Å": 0.27, "the_last_copy's_wavenumbers_cm-1": "59 74 193 221 322 547", "structure_Å": "Si 6.60 2.67 1.27; Cl 6.32 1.79 3.13; Si 11.26 -0.24 1.27; Cl 10.88 -1.01 3.16; Si -0.90 1.90 1.27; Cl -0.60 2.84 3.08; Si 7.71 4.78 1.31; Cl 8.09 5.62 3.16"}}, {"copies": 8, "per_nm²": 5.1, "each_further_copy_eV": {"rev-vdW-DF2": -1.82, "r²SCAN+rVV10": -1.83, "optB88-vdW": -1.76, "RPBE": -1.19, "range": "0.64 eV, 39% of their mean size (0.07 eV without RPBE)", "signs": "agree"}, "mean_of_all_copies_eV": {"rev-vdW-DF2": -1.85, "r²SCAN+rVV10": -1.86, "optB88-vdW": -1.79, "RPBE": -1.27}, "in_rev-vdW-DF2": {"copies_by_their_bonds": {"Si to 2 Rh and 1 Si": 8}, "bonds_to_the_slab_Å": {"Si–Rh": "2.37 to 2.43", "Si–Si": "2.64 to 2.79"}, "to_the_nearest_other_copy_Å": "2.37", "contacts_of_bonding_length_between_copies": {"Si–Si": 4}, "mean_bader_charge_e": 0.32, "work_function_eV": 5.2, "largest_move_of_a_slab_atom_Å": 0.25, "the_last_copy's_wavenumbers_cm-1": "56 93 184 216 322 534", "structure_Å": "Si -2.80 8.67 1.27; Cl -2.87 7.89 3.19; Si 6.59 2.68 1.27; Cl 6.52 1.90 3.19; Si 2.92 7.81 1.32; Cl 3.04 8.62 3.22; Si -0.90 1.82 1.32; Cl -0.79 2.63 3.22; Si 7.62 4.81 1.32; Cl 7.73 5.63 3.22; Si -1.77 10.81 1.32; Cl -1.66 11.62 3.22; Si 1.89 5.67 1.27; Cl 1.82 4.90 3.19; Si 11.29 -0.32 1.27; Cl 11.21 -1.09 3.19"}}, {"copies": 10, "per_nm²": 6.3, "each_further_copy_eV": {"rev-vdW-DF2": -1.14, "r²SCAN+rVV10": -1.18, "optB88-vdW": -1.11, "RPBE": -0.37, "range": "0.81 eV, 85% of their mean size (0.07 eV without RPBE)", "signs": "agree"}, "mean_of_all_copies_eV": {"rev-vdW-DF2": -1.71, "r²SCAN+rVV10": -1.73, "optB88-vdW": -1.65, "RPBE": -1.09}, "in_rev-vdW-DF2": {"copies_by_their_bonds": {"Si to 2 Rh and 1 Si": 7, "Si to 1 Rh and 1 Si": 3}, "bonds_to_the_slab_Å": {"Si–Rh": "2.37 to 2.90", "Si–Si": "2.39 to 2.79"}, "to_the_nearest_other_copy_Å": "2.30 to 2.43", "contacts_of_bonding_length_between_copies": {"Si–Si": 7}, "mean_bader_charge_e": 0.24, "work_function_eV": 5.36, "largest_move_of_a_slab_atom_Å": 0.34, "the_last_copy_is_bonded": "Si to 1 Rh and 1 Si", "the_last_copy's_wavenumbers_cm-1": "68 81 178 244 353 535", "structure_Å": "Si 5.65 11.67 1.29; Cl 5.31 11.05 3.22; Si 7.33 5.16 1.55; Cl 6.32 6.16 3.12; Si 6.67 2.86 1.31; Cl 6.65 2.11 3.24; Si -0.80 1.74 1.29; Cl -0.21 2.27 3.18; Si 2.92 7.81 1.32; Cl 3.02 8.57 3.23; Si 1.91 5.67 1.25; Cl 1.93 4.90 3.17; Si -2.48 7.32 1.61; Cl -0.93 7.26 3.05; Si -1.70 10.82 1.34; Cl -1.45 11.86 3.12; Si -3.61 5.23 1.92; Cl -3.05 4.10 3.57; Si -3.56 9.35 1.85; Cl -4.68 9.59 3.57"}}, {"copies": 12, "per_nm²": 7.6, "each_further_copy_eV": {"rev-vdW-DF2": -1.23, "r²SCAN+rVV10": -1.27, "optB88-vdW": -1.2, "RPBE": -0.36, "range": "0.91 eV, 90% of their mean size (0.07 eV without RPBE)", "signs": "agree"}, "mean_of_all_copies_eV": {"rev-vdW-DF2": -1.63, "r²SCAN+rVV10": -1.65, "optB88-vdW": -1.58, "RPBE": -0.97}, "in_rev-vdW-DF2": {"copies_by_their_bonds": {"Si to 2 Rh and 1 Si": 6, "Si to 1 Rh and 1 Si": 2, "Cl to 1 Si; Si to 1 Rh and 1 Si": 2, "Si to 1 Si": 2}, "bonds_to_the_slab_Å": {"Cl–Si": "2.38 to 2.39", "Si–Rh": "2.35 to 2.54", "Si–Si": "2.26 to 2.88"}, "to_the_nearest_other_copy_Å": "2.29 to 2.38", "contacts_of_bonding_length_between_copies": {"Si–Si": 8}, "mean_bader_charge_e": 0.15, "work_function_eV": 5.27, "largest_move_of_a_slab_atom_Å": 0.37, "the_last_copy_is_bonded": "Si to 2 Rh and 1 Si", "the_last_copy's_wavenumbers_cm-1": "88 103 202 240 311 560", "structure_Å": "Si 6.59 2.69 1.22; Cl 6.41 2.06 3.18; Si 5.08 8.18 1.93; Cl 5.33 7.41 3.83; Si -2.80 8.68 1.22; Cl -2.98 8.05 3.18; Si -0.82 3.09 1.61; Cl -1.62 5.03 2.51; Si 2.91 5.73 1.29; Cl 3.59 4.59 2.95; Si 10.93 1.41 2.25; Cl 10.21 1.10 4.16; Si 1.54 7.40 2.25; Cl 0.82 7.09 4.16; Si 3.01 9.08 1.61; Cl 2.20 11.02 2.51; Si 1.26 2.19 1.94; Cl 1.51 1.42 3.83; Si 6.74 11.72 1.29; Cl 7.41 10.58 2.95; Si -1.68 10.78 1.25; Cl -1.31 11.40 3.17; Si 7.71 4.79 1.25; Cl 8.08 5.41 3.18"}}, {"copies": 13, "per_nm²": 8.2, "each_further_copy_eV": {"rev-vdW-DF2": 0.35, "r²SCAN+rVV10": 0.55, "optB88-vdW": 0.35, "RPBE": 1.25, "range": "0.90 eV, 144% of their mean size (0.20 eV without RPBE)", "signs": "agree"}, "mean_of_all_copies_eV": {"rev-vdW-DF2": -1.48, "r²SCAN+rVV10": -1.48, "optB88-vdW": -1.43, "RPBE": -0.8}, "in_rev-vdW-DF2": {"copies_by_their_bonds": {"Si to 1 Rh and 1 Si": 6, "Si to 2 Rh and 1 Si": 4, "Cl to 1 Si; Si to 2 Rh": 1, "Si to 1 Si": 1, "Si to 2 Rh and 2 Si": 1}, "bonds_to_the_slab_Å": {"Cl–Si": "2.26", "Si–Rh": "2.32 to 2.98", "Si–Si": "2.32 to 2.88"}, "to_the_nearest_other_copy_Å": "2.26 to 2.51", "contacts_of_bonding_length_between_copies": {"Si–Si": 11, "Cl–Si": 1}, "mean_bader_charge_e": 0.13, "work_function_eV": 5.54, "largest_move_of_a_slab_atom_Å": 0.4, "the_last_copy_is_bonded": "Si to 1 Rh and 1 Si", "the_last_copy's_wavenumbers_cm-1": "90 97 156 275 306 521", "structure_Å": "Si 5.72 10.88 1.33; Cl 6.20 8.83 2.37; Si -0.95 8.74 1.88; Cl -0.31 9.12 3.84; Si 0.02 4.27 1.54; Cl -0.68 5.65 3.01; Si 2.22 3.67 2.19; Cl 2.21 3.13 4.21; Si -1.83 11.02 1.29; Cl -1.83 12.07 3.05; Si 7.68 4.80 1.25; Cl 8.05 5.63 3.09; Si -3.26 8.83 1.57; Cl -3.97 8.76 3.53; Si 6.59 2.69 1.25; Cl 6.33 2.09 3.21; Si -0.30 0.48 1.92; Cl 0.41 0.08 3.83; Si 11.64 2.45 1.92; Cl 10.48 3.12 3.53; Si 2.70 7.62 1.17; Cl 3.00 8.96 3.00; Si 3.67 5.55 1.96; Cl 4.49 6.04 3.83; Si 3.38 10.97 2.05; Cl 3.50 12.06 3.80"}}, {"copies": 14, "per_nm²": 8.8, "each_further_copy_eV": {"rev-vdW-DF2": -0.52, "r²SCAN+rVV10": -0.51, "optB88-vdW": -0.33, "RPBE": 0.62, "range": "1.14 eV, 230% of their mean size (0.19 eV without RPBE)", "signs": "differ, but only by RPBE's"}, "mean_of_all_copies_eV": {"rev-vdW-DF2": -1.41, "r²SCAN+rVV10": -1.41, "optB88-vdW": -1.35, "RPBE": -0.7}, "in_rev-vdW-DF2": {"copies_by_their_bonds": {"Si to 2 Rh and 1 Si": 5, "Si to 1 Rh and 1 Si": 4, "Cl to 1 Si; Si to 2 Rh and 1 Si": 2, "Si to 2 Rh and 2 Si": 1, "Si to 1 Si": 1, "Si to 1 Rh": 1}, "bonds_to_the_slab_Å": {"Cl–Si": "2.37 to 2.47", "Si–Rh": "2.34 to 2.75", "Si–Si": "2.28 to 2.89"}, "to_the_nearest_other_copy_Å": "2.28 to 2.44", "contacts_of_bonding_length_between_copies": {"Si–Si": 14}, "mean_bader_charge_e": 0.14, "work_function_eV": 5.42, "largest_move_of_a_slab_atom_Å": 0.53, "the_last_copy_is_bonded": "Si to 2 Rh and 1 Si", "the_last_copy's_wavenumbers_cm-1": "114 128 162 257 387 447", "structure_Å": "Si 5.98 11.85 1.17; Cl 6.28 11.35 3.19; Si -1.15 2.14 1.43; Cl -2.29 2.82 3.09; Si 3.85 10.15 1.49; Cl 2.36 11.22 2.73; Si 6.65 2.79 1.26; Cl 6.91 2.33 3.27; Si 1.12 2.45 1.98; Cl 1.42 1.62 3.86; Si 5.24 8.41 2.34; Cl 5.67 8.35 4.37; Si 7.59 4.95 1.24; Cl 7.47 5.84 3.10; Si -3.67 9.86 2.11; Cl -4.18 9.68 4.09; Si 0.73 4.80 1.87; Cl 0.08 5.39 3.76; Si -1.67 11.08 1.41; Cl -1.14 12.34 2.95; Si -2.61 7.89 1.33; Cl -2.69 5.93 2.32; Si 2.92 5.34 1.58; Cl 4.17 4.59 3.10; Si -0.63 8.79 2.09; Cl -0.59 9.26 4.11; Si 3.10 7.65 1.76; Cl 2.31 8.01 3.70"}}, {"copies": 16, "per_nm²": 10.1, "each_further_copy_eV": {"rev-vdW-DF2": -0.47, "r²SCAN+rVV10": -0.28, "optB88-vdW": -0.51, "RPBE": 0.33, "range": "0.84 eV, 211% of their mean size (0.23 eV without RPBE)", "signs": "differ, but only by RPBE's"}, "mean_of_all_copies_eV": {"rev-vdW-DF2": -1.29, "r²SCAN+rVV10": -1.27, "optB88-vdW": -1.25, "RPBE": -0.57}, "in_rev-vdW-DF2": {"copies_by_their_bonds": {"Si to 1 Si": 8, "Si to 2 Rh and 1 Si": 4, "Si to 2 Rh": 3, "Si to 2 Rh and 2 Si": 1}, "bonds_to_the_slab_Å": {"Si–Rh": "2.30 to 2.75", "Si–Si": "2.30 to 2.92"}, "to_the_nearest_other_copy_Å": "2.24 to 2.51", "contacts_of_bonding_length_between_copies": {"Si–Si": 16, "Cl–Si": 3}, "mean_bader_charge_e": 0.14, "work_function_eV": 5.39, "largest_move_of_a_slab_atom_Å": 0.43, "the_last_copy_is_bonded": "Si to 2 Rh and 1 Si", "the_last_copy's_wavenumbers_cm-1": "106 144 165 262 329 441", "structure_Å": "Si 3.38 1.29 2.41; Cl 3.39 1.61 4.47; Si -3.14 10.99 2.25; Cl -3.52 10.47 4.24; Si 2.49 11.73 2.70; Cl 2.76 10.78 4.52; Si 5.59 1.33 1.32; Cl 6.79 1.50 3.32; Si 3.10 7.66 1.21; Cl 4.15 8.18 3.14; Si 0.56 6.85 2.35; Cl 1.20 7.43 4.26; Si 6.21 7.38 2.48; Cl 7.23 7.69 4.26; Si -1.50 5.78 2.66; Cl -1.29 4.95 4.56; Si 10.01 0.97 2.37; Cl 10.51 1.66 4.27; Si 5.97 11.47 1.33; Cl 6.68 10.60 3.10; Si 2.11 5.39 1.32; Cl 2.87 4.50 3.07; Si 8.00 4.72 1.37; Cl 9.11 4.67 3.19; Si -0.70 1.80 1.19; Cl 0.19 2.49 2.92; Si 5.95 5.04 2.37; Cl 5.78 4.40 4.35; Si -2.78 8.71 1.19; Cl -2.70 7.58 3.24; Si -0.82 11.10 1.40; Cl -0.18 10.26 3.26"}}, {"copies": 18, "per_nm²": 11.4, "each_further_copy_eV": {"rev-vdW-DF2": 0.13, "r²SCAN+rVV10": 0.22, "optB88-vdW": 0.31, "RPBE": 1.22, "range": "1.09 eV, 232% of their mean size (0.18 eV without RPBE)", "signs": "agree"}, "mean_of_all_copies_eV": {"rev-vdW-DF2": -1.13, "r²SCAN+rVV10": -1.11, "optB88-vdW": -1.07, "RPBE": -0.37}, "in_rev-vdW-DF2": {"copies_by_their_bonds": {"Si to 1 Si": 8, "Si to 2 Rh": 6, "Si to 3 Rh and 2 Si": 2, "Si to 2 Rh and 1 Si": 2}, "bonds_to_the_slab_Å": {"Si–Rh": "2.29 to 2.95", "Si–Si": "2.34 to 2.90"}, "to_the_nearest_other_copy_Å": "2.14 to 2.51", "contacts_of_bonding_length_between_copies": {"Si–Si": 16, "Cl–Si": 4}, "mean_bader_charge_e": 0.17, "work_function_eV": 5.72, "largest_move_of_a_slab_atom_Å": 0.39, "the_last_copy_is_bonded": "Si to 1 Si", "the_last_copy's_wavenumbers_cm-1": "104 153 166 293 372 499", "structure_Å": "Si 2.44 11.60 2.78; Cl 2.12 11.91 4.86; Si 7.15 2.89 0.95; Cl 7.29 2.13 2.90; Si 1.54 1.67 2.50; Cl 1.46 2.10 4.54; Si 5.36 7.66 2.50; Cl 5.29 8.09 4.54; Si 8.31 5.01 1.65; Cl 9.29 4.37 3.41; Si 3.30 7.91 1.33; Cl 3.06 9.58 3.14; Si -3.34 11.40 2.45; Cl -3.37 10.73 4.41; Si -1.39 5.60 2.78; Cl -1.70 5.92 4.85; Si 8.31 7.30 1.67; Cl 8.26 7.72 3.72; Si 4.48 1.31 1.67; Cl 4.44 1.73 3.72; Si 6.05 5.40 2.45; Cl 6.02 4.74 4.41; Si 0.62 6.78 2.37; Cl 1.30 7.28 4.27; Si -2.24 8.88 0.95; Cl -2.10 8.12 2.90; Si -1.08 11.00 1.65; Cl -0.11 10.36 3.41; Si 2.30 5.53 1.32; Cl 3.10 4.63 3.05; Si 6.13 11.52 1.32; Cl 6.92 10.62 3.05; Si -0.53 1.92 1.33; Cl -0.76 3.59 3.14; Si 10.01 0.79 2.37; Cl 10.69 1.29 4.27"}}, {"copies": 20, "per_nm²": 12.6, "each_further_copy_eV": {"rev-vdW-DF2": 1.62, "r²SCAN+rVV10": 2.0, "optB88-vdW": 1.81, "RPBE": 2.68, "range": "1.06 eV, 52% of their mean size (0.38 eV without RPBE)", "signs": "agree"}, "mean_of_all_copies_eV": {"rev-vdW-DF2": -0.86, "r²SCAN+rVV10": -0.79, "optB88-vdW": -0.78, "RPBE": -0.07}, "in_rev-vdW-DF2": {"copies_by_their_bonds": {"Si to 1 Si": 8, "Si to 2 Rh and 1 Si": 6, "Si to 2 Rh": 4, "Si to 2 Rh and 2 Si": 2}, "bonds_to_the_slab_Å": {"Si–Rh": "2.29 to 2.58", "Si–Si": "2.44 to 2.85"}, "to_the_nearest_other_copy_Å": "2.09 to 2.50", "contacts_of_bonding_length_between_copies": {"Cl–Si": 7, "Si–Si": 22}, "mean_bader_charge_e": 0.19, "work_function_eV": 5.71, "largest_move_of_a_slab_atom_Å": 0.66, "the_last_copy_is_bonded": "Si to 1 Si", "the_last_copy's_wavenumbers_cm-1": "128 175 187 250 342 397", "structure_Å": "Si -3.06 11.24 2.66; Cl -2.86 10.55 4.65; Si 10.92 2.32 2.64; Cl 11.11 1.62 4.62; Si 6.55 5.11 2.46; Cl 6.46 4.56 4.51; Si 1.89 8.01 2.49; Cl 1.91 7.42 4.53; Si 3.23 6.14 1.50; Cl 3.75 5.11 3.26; Si -1.36 8.79 1.51; Cl -1.01 7.94 3.41; Si 7.11 11.82 1.49; Cl 7.42 11.13 3.48; Si 7.88 3.23 1.50; Cl 8.43 2.34 3.38; Si 5.77 1.25 1.19; Cl 5.49 2.16 3.02; Si 1.08 4.21 1.16; Cl 0.76 5.19 2.96; Si -3.38 7.73 1.25; Cl -4.31 8.42 3.09; Si 5.08 10.74 1.27; Cl 4.14 11.40 3.12; Si 3.95 8.66 1.30; Cl 4.80 8.31 3.71; Si -1.06 11.30 1.43; Cl 0.02 11.04 3.75; Si -0.28 2.33 1.39; Cl 0.77 2.18 3.87; Si 8.61 5.71 1.26; Cl 9.41 5.42 3.84; Si 1.96 10.46 3.09; Cl 2.47 10.44 5.19; Si 2.62 1.60 3.10; Cl 3.47 1.86 5.03; Si -1.99 4.68 3.06; Cl -1.18 4.79 5.03; Si 6.71 7.58 3.05; Cl 7.19 7.54 5.16"}}], "denser_layers": "With 21 copies PET-MAD's relaxations left no such layer: a copy broke up (32 starts). DFT didn't try that count. So the last row is where the search ended, and a real layer may saturate before or after it.", "unevenness": "In rev-vdW-DF2 these counts lie above patches of a thinner and a denser layer: 13 (0.63 eV a cell), 14 (0.38 eV a cell). Either the copies gather into islands, or the cell or the search missed a lower arrangement.", "lower_structures": ["In rev-vdW-DF2, with 13 in the cell, a start in which a copy broke up ended 0.56 eV a cell lower, so that layer is at best metastable.", "In rev-vdW-DF2, with 14 in the cell, a start in which a copy broke up ended 0.22 eV a cell lower, so that layer is at best metastable.", "In rev-vdW-DF2, with 18 in the cell, a start in which a copy broke up ended 0.14 eV a cell lower, so that layer is at best metastable."], "whether_the_methods_agree_on_further_copies": {"margin_eV": 0.05, "on_each_member's_sign": {"agree": 8, "disagree": 2}, "on_each_pair's_order": {"agree": 41, "disagree": 1, "too_close_to_tell": 3}}, "run_times": ["a search for a fragment's layers with the learned potential PET-MAD (144 atoms): 5,790 s on 16 vCPUs (AMD EPYC).", "anneals by molecular dynamics, and relaxations with a learned potential, and not DFT, 10 runs (98 to 136 atoms): 91 to 150 s each on one shared H100.", "relaxations with a learned potential, and not DFT, 10 runs (98 to 136 atoms): 1 to 4 s each on one shared H100.", "rev-vdW-DF2 relaxation of a slab in our DFT code, 38 runs (96 to 136 atoms): 34 to 661 s each on 16 vCPUs (AMD EPYC, Intel Xeon).", "rev-vdW-DF2 single point on a slab in our DFT code, with a search for lower electronic states, 12 runs (96 to 136 atoms): 30 to 487 s each on 16 vCPUs (AMD EPYC).", "r²SCAN+rVV10 single point on a slab in our DFT code, with a search for lower electronic states, 11 runs (96 to 136 atoms): 138 to 263 s each on 16 vCPUs (AMD EPYC).", "optB88-vdW single point on a slab in our DFT code, with a search for lower electronic states, 11 runs (96 to 136 atoms): 26 to 76 s each on 16 vCPUs (AMD EPYC).", "RPBE single point on a slab in our DFT code, with a search for lower electronic states, 11 runs (96 to 136 atoms): 19 to 42 s each on 16 vCPUs (AMD EPYC).", "rev-vdW-DF2 force constants of an adsorbate by finite differences in our DFT code, 10 runs (98 to 136 atoms): 291 to 666 s each on 16 vCPUs (AMD EPYC, Intel Xeon)."]}